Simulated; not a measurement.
{"formula": "LaVS3", "space_group": "Pnma", "property": "magnetic ground state among collinear orders", "method": {"name": "r²SCAN", "program": "dft", "known_error": "On insulators without a U in our tests, it told rightly whether a magnet has a net moment or is an antiferromagnet in 124 of 135, missed measured ordered moments by 0.4 μB on average, and gave an order to 9 of 22 that really have none. Its competing phases and elements may have used one too. Put on one zero, their energies agreed within 0.13 meV per atom in nine of ten, but about one magnetic run in fifty ended in another state."}, "notes": ["The moments are spins alone, and a site's is that within a sphere whose radius is about 0.4 of its atom's shortest bond.", "A label such as S3 counts that element's sites, in the structure's order."], "caution": "Some of these results are doubtful; see the notes after them.", "structure": {"cell": {"a": 7.829, "b": 3.833, "c": 13.278}, "sites": [["La", "4c", 0.0811, 0.25, 0.168], ["V", "4c", 0.361, 0.25, 0.9527], ["S", "4c", 0.2049, 0.25, 0.7912], ["S", "4c", 0.3298, 0.25, 0.5048], ["S", "4c", 0.4755, 0.25, 0.1126]], "relaxed_in": "r²SCAN", "starting_structure": "a calculated one from the Materials Project"}, "values": {"magnetic_order": "ferromagnetic", "kind_of_order_is_decided_in_this_method": false, "net_moment_μB_per_formula_unit": 2.0, "magnetisation_T": 0.23, "site_moments_μB": {"V": 1.68, "S3": -0.07}, "list_of_orders": [{"order": "parallel spins", "energy_meV_per_magnetic_atom": 0}, {"order": "spins opposed in none of the V–V pairs at 3.16 Å, none at 6.10 Å and all at 6.66 Å", "energy_meV_per_magnetic_atom": 0.4}, {"order": "spins opposed in none of the V–V pairs at 3.16 Å, all at 6.10 Å and half at 6.66 Å", "energy_meV_per_magnetic_atom": 0.9}, {"order": "spins opposed in 1/4 of the V–V pairs at 3.16 Å, 3/4 at 6.10 Å and half at 6.66 Å", "energy_meV_per_magnetic_atom": 64}, {"order": "spins opposed in all of the V–V pairs at 3.16 Å, all at 6.10 Å and all at 6.66 Å", "energy_meV_per_magnetic_atom": 170}]}, "ground_state": {"method": "r²SCAN", "program": "dft", "energy_above_hull_meV_per_atom": 0}, "notes_on_the_results": {"notes": ["By their coarse meshes of k-points, the list's energies can be several meV off.", "The magnetic order is undecided, since the lowest states are too close to rank with confidence. One of them has opposed spins and no net moment, and the values are for another.", "This is the lowest state found from 13 collinear starts. The list's distances and energies, per V, are from rougher runs with fewer k-points, on the structure relaxed from parallel spins. With the full k-points, and relaxed only where that promised a gain, the best other state lies 0.4 meV per V higher. The gap depends on the order: in r²SCAN and on the same k-points, another state, with opposed spins and no net moment, has a gap that is 0.15 eV wider. The list leaves out further states, from +90 up. In the list, the state at +170 is a metal.", "Without a U, the gap in r²SCAN of a compound with moments on an open d shell can be several times too narrow."]}}